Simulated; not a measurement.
{"formula": "Cu(IO3)2", "space_group": "P2_1", "property": "dielectric response", "method": {"name": "r²SCAN finite displacements for the vibrations and the Born charges, by forces and Berry phases, and HSE06 perturbation theory for the electronic permittivity, at 0 K, in its magnetic order", "program": "dft", "known_error": "In our tests of this method on magnetic insulators in which HSE06 gave a value, most of them with a U, the electronic permittivity was typically 5% from the measured one (12 crystals, whose mean errors reached 10%), and the static one typically 7% (15, many measured at room temperature, whose mean errors reached 21%)."}, "notes": ["Perturbation theory here doesn't take r²SCAN with spin, so the electronic permittivity is HSE06's, on the same structure.", "The indices and the reflectance, at normal incidence, hold well below the gap and above the vibrations, and the polarisability is by Clausius and Mossotti's relation. A single permittivity is a mean over directions, and the single index and the reflectance follow from the mean electronic permittivity. The principal indices are listed lowest first, and the birefringence is their spread.", "Tensors have x along a and y in the plane of a and b, and a Born tensor is that of the atom at its site's listed position, with a row for each direction of the field. An element's sites are numbered in the structure's order.", "The listed frequencies are harmonic, at Γ and transverse, with each degenerate set given once. Stability away from Γ wasn't calculated.", "The static permittivity is for a cell that keeps its shape, so it leaves out any part from a piezoelectric strain.", "The values leave out spin–orbit coupling.", "The remaining notes are on the crystal's structure and ground state.", "r²SCAN can choose the wrong magnetic order, or give one to a crystal that really has none."], "caution": "Some of these results are doubtful; see the notes after them.", "structure": {"cell": {"a": 5.598, "b": 5.124, "c": 9.278, "beta": 96.77}, "sites": [["Cu", "2a", 0.2193, 0, 0.2457], ["I", "2a", 0.2573, 0.0842, 0.9018], ["I", "2a", 0.2663, 0.5948, 0.5676], ["O", "2a", 0.0212, 0.7888, 0.6203], ["O", "2a", 0.0893, 0.3176, 0.7761], ["O", "2a", 0.1407, 0.1984, 0.067], ["O", "2a", 0.3477, 0.8019, 0.4189], ["O", "2a", 0.4574, 0.7519, 0.0869], ["O", "2a", 0.4991, 0.725, 0.7052]], "relaxed_in": "r²SCAN", "starting_structure": "a calculated one from the Materials Project"}, "values": {"static_permittivity": 7.9, "electronic_permittivity": 3.91, "ionic_permittivity": 3.99, "refractive_index": 1.98, "principal_refractive_indices": [1.866, 1.996, 2.063], "birefringence": 0.197, "reflectance_below_the_gap": 0.108, "electronic_polarisability_Å3_per_formula_unit": 15.5, "static_permittivity_tensor": [[8.04, 0, 0.12], [0, 6.57, 0], [0.12, 0, 9.07]], "electronic_permittivity_tensor": [[4.1, 0, 0.13], [0, 3.48, 0], [0.13, 0, 4.14]], "born_charges_e": [{"site": "Cu", "mean": 2.35, "tensor": [[2.64, 0.31, -0.07], [0.21, 1.73, -0.33], [0.72, -0.12, 2.66]]}, {"site": "I1", "mean": 3.99, "tensor": [[3.94, -0.84, 0.61], [0.02, 3.52, -1.04], [0.25, -0.53, 4.51]]}, {"site": "I2", "mean": 4.15, "tensor": [[4.63, 0.22, 0.16], [-0.09, 3.43, -0.67], [-0.52, -0.26, 4.39]]}, {"site": "O1", "mean": -1.76, "tensor": [[-2.35, 1.1, 0.11], [0.36, -1.54, 0.17], [0.03, 0.06, -1.39]]}, {"site": "O2", "mean": -1.93, "tensor": [[-1.76, 1.07, -0.52], [0.31, -1.74, 0.88], [-0.62, 1.54, -2.3]]}, {"site": "O3", "mean": -1.6, "tensor": [[-1.34, 0.46, 0.68], [0.05, -0.93, 0.59], [0.58, -0.28, -2.53]]}, {"site": "O4", "mean": -1.85, "tensor": [[-1.56, -0.65, 0.32], [-0.6, -1.72, 0.84], [0.56, 1.45, -2.29]]}, {"site": "O5", "mean": -1.69, "tensor": [[-2.22, 1.13, -0.57], [0.77, -1.64, 0.42], [-0.27, 0.27, -1.22]]}, {"site": "O6", "mean": -1.66, "tensor": [[-2.0, -0.13, -0.74], [0.5, -1.12, 0.06], [-0.71, -0.49, -1.85]]}], "infrared_active_frequencies_cm-1": [69, 70, 90, 91, 96, 102, 110, 117, 121, 133, 136, 146, 154, 159, 176, 179, 179, 198, 208, 212, 223, 223, 231, 247, 260, 278, 282, 319, 320, 324, 332, 356, 359, 368, 377, 439, 452, 464, 473, 669, 676, 686, 700, 715, 731, 746, 747, 766, 777, 782, 794], "permittivity_that_each_adds": [0.0, 0.01, 0.0, 0.03, 0.06, 0.15, 0.06, 0.1, 0.03, 0.24, 0.02, 0.03, 0.09, 0.01, 0.0, 0.08, 0.02, 0.0, 0.01, 0.01, 0.04, 0.0, 0.05, 0.05, 0.47, 0.11, 0.18, 0.06, 0.27, 0.12, 0.05, 0.18, 0.11, 0.0, 0.12, 0.0, 0.09, 0.12, 0.02, 0.27, 0.01, 0.23, 0.06, 0.31, 0.01, 0.02, 0.03, 0.01, 0.0, 0.01, 0.02], "other_optical_frequencies_cm-1": [], "highest_polar_longitudinal_frequency_cm-1": 826}, "measured": ["Measured: refractive index 1.88 (α, single crystal, at 589 nm, least principal value)."], "ground_state": {"method": "r²SCAN", "program": "dft", "energy_above_hull_meV_per_atom": 0, "magnetic_order": "antiferromagnetic"}, "notes_on_the_results": {"notes": ["Of the 3.99 that the ions add to the mean permittivity, 0.47 comes from the vibration at 260 cm⁻¹ (kinetic energy 54% O and 41% Cu). The lowest vibration that adds 0.1 or more is at 102 cm⁻¹ (53% I, 32% O and 15% Cu), and adds 0.15. The polar vibrations' mean frequency, weighted by what each adds and taken over inverse squares, is 224 cm⁻¹. That leaves out those under 102 cm⁻¹, which together add only 0.09.", "The lowest optical vibration's kinetic energy is 60% I and 31% O, and the highest one's 92% O.", "Where the gap without exact exchange is narrow or closed, as it is here, HSE06's electronic permittivity can be far off.", "For comparison, the crystal was relaxed again and calculated wholly in PBEsol, with a U of 7 eV on Cu. Its volume there is 3.6% smaller. Its gap on the k-mesh is then 1.75 eV. That gives a mean electronic permittivity of 5.17 and a static one of 10.4, with the lowest vibration at 71 cm⁻¹. That relaxation, and any run in PBEsol with phonons or Berry phases, count in this record's times, but not in its values.", "The remaining notes are on the crystal's structure and ground state.", "Without a U, the gap in r²SCAN of a compound with moments on an open d shell can be several times too narrow."]}, "run_times": {"this_property": ["r²SCAN finite-difference Γ-point phonons with their ground state (36 atoms, 50 k-points, spin-polarised): 47 min on 16 vCPUs (Intel Xeon).", "r²SCAN single point with Berry-phase polarisation, 55 runs (36 atoms, 112 k-points, spin-polarised): 68 s to 5.9 min each on 16 vCPUs, summing to 2.7 h.", "HSE06 single point (36 atoms, 18 k-points, spin-polarised): 65 s on 16 vCPUs (AMD EPYC).", "HSE06 DFPT permittivity and Born charges with their ground state (36 atoms, 18 k-points, further k-points of its own for the field's response, spin-polarised): 19 min on 32 vCPUs (Intel Xeon).", "PBEsol+U single point, 2 runs (36 atoms, 18 k-points, spin-polarised): 34 to 55 s each on 4 vCPUs (AMD EPYC).", "PBEsol+U single point (36 atoms, 84 k-points, spin-polarised): 32 s on 16 vCPUs (AMD EPYC).", "PBEsol+U search for the lowest filling of the orbitals (36 atoms, 9 k-points, spin-polarised, light settings): 68 s on 4 vCPUs (AMD EPYC).", "PBEsol+U relaxation (36 atoms, 18 k-points, spin-polarised, 9 steps): 39 s on 16 vCPUs (AMD EPYC).", "PBEsol+U single point with band energies, 3 runs (36 atoms, 84 k-points, spin-polarised): from 41 s (bands at 11 k-points) to 65 s (bands at 53 k-points) on 16 vCPUs (AMD EPYC), summing to 2.6 min.", "PBEsol+U DFPT Γ-point phonons, permittivity and Born charges with their ground state (36 atoms, 32 k-points, further k-points of its own for the field's response, spin-polarised): 7.3 min on 16 vCPUs (Intel Xeon).", "Together these used 70 vCPU-hours."]}}